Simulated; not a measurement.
{"material": "amorphous SiO₂/largely crystalline HfO₂ with an oxide layer of 75% Ca and 25% In", "family": "dipole layers between amorphous silica and largely crystalline hafnia", "design": {"dopant": "In", "codopant": "Ca", "share": 75}, "added_cations_1e14_per_cm2": {"Ca": 5.44, "In": 1.81}, "method": "Learned potentials made this structure. NEP89 quenched the two films, and PET-MAD relaxed them, and then, with every mass set to 25 u, melted the middle of the stack at 5000 K, held it at 3200 K for 4.5 ps, cooled it to 1400 K in 9 ps and then to 100 K, and relaxed it. r²SCAN at 500 eV (PAW, Γ point, dipole correction) then relaxed it for up to 12 steps, towards 0.12 eV/Å. Atoms tagged 0 stayed where the potentials put them, and those tagged 2 moved as one body. The undoped stacks' and crystalline oxides' values were calculated beforehand in the DFT code, with the same PAW files. A threshold shift is the vacuum step of a blank, which is the same stack with a layer of HfO₂, less this stack's.", "check_against_measurements": "This method missed its check: for six elements, differences between mean shifts were 0.32 V off, where 0.25 was allowed and predicting no change gives 0.44. That supports a large change's direction, and not its size. The other quantities are unchecked. No measured shift was compared for Ca. No measured shift was compared for In.", "limits": "There is no silicon channel, gate metal or fixed charge, and the layer was put at the interface by hand. The potentials have no explicit long-range electrostatics. PET-MAD's energies favour large dipoles more than r²SCAN's do, so it probably exaggerates differences between layers. The slab's free faces can set its gap. The melt's height is fixed by an assumed volume for each oxide, which the added thickness mostly repeats.", "note": "This is one small glass. Its step scatters from glass to glass by 0.6 to 1.2 V, depending on the layer, so only the mean of many is a prediction. A state's shares are as the DFT code divides it among the atoms, and another division would give other shares.", "zero_of_the_shifts": "The blank only adds HfO₂ to HfO₂, which should shift nothing, yet its vacuum step lies 0.26 ± 0.05 V from that of the stack with no layer, for an unknown cause. So the zero of these shifts is unsure by about that much, and those from the blank were mostly more negative than the measured ones.", "threshold_shift_of_all_cells_V": {"mean": -0.703, "standard_error": 0.071, "cells": 127, "mean_from_the_stack_with_no_layer": -0.442}, "r2SCAN": {"vacuum_step_hafnia_less_silica_eV": -0.126, "slab_gap_eV": 3.617, "highest_filled_state_shares": {"Si": 0.0, "O": 0.95, "Hf": 0.05, "Ca": 0.0, "In": 0.0}, "lowest_empty_state_shares": {"Si": 0.07, "O": 0.61, "Hf": 0.03, "Ca": 0.08, "In": 0.22}, "threshold_shift_V": -1.966, "largest_force_left_eV_per_angstrom": 0.078, "dopants": {"Ca": {"effective_coordination_number": 4.52, "oxygen_bond_angstrom": 2.306, "share_of_its_oxygens_on_Si": 0.43, "share_of_its_oxygens_on_Hf": 0.57}, "In": {"effective_coordination_number": 4.49, "oxygen_bond_angstrom": 2.089, "share_of_its_oxygens_on_Si": 0.56, "share_of_its_oxygens_on_Hf": 0.44}}, "Si_O_Si_bridges": 44, "oxygens_on_one_Si": 8, "O_O_bonds": 0}, "structure_from_the_learned_potentials": {"cell_angstrom": [10.5, 10.5, 29.0], "elements": "Si O Si Si Si O O O O Si O O Si O O O O O Si O O Si O O Si Si O Si O Si O O O O Si O O Si O Si O O O Si Si O Si Si Si O Si O O O Si O O O O O O O O Si O O O O O Si O O O Hf Hf Hf Hf Hf Hf O Hf O Hf O O O O O Hf Hf O O O O Hf O O O Hf O O O O O Hf O O O O Hf Hf Hf Hf O O O O O O O O Hf O Hf O O O Hf O O O O Hf O O O O Hf O Hf O O Hf O O O O O Ca In O O Ca Ca O Ca Ca Ca O O In", "tags": "11110110001110111110001100100110001001000111100100111100011001000011011112122121111121212221122221111212121121221211221111211221112211222222122211111111111111111", "positions_angstrom": [[9.52, 8.212, 14.135], [9.704, 9.709, 14.597], [7.141, 8.454, 12.204], [2.641, 7.878, 9.657], [8.864, 7.868, 6.63], [2.489, 1.746, 12.763], [2.048, 7.61, 11.159], [5.533, 2.681, 6.968], [7.373, 4.471, 6.328], [2.384, 2.802, 9.183], [2.413, 8.959, 13.541], [9.295, 3.644, 10.512], [5.969, 5.926, 11.228], [10.433, 10.126, 8.859], [4.97, 0.156, 11.066], [8.853, 1.169, 10.166], [7.924, 8.44, 10.768], [3.336, 1.667, 9.874], [7.852, 7.286, 9.61], [9.747, 3.645, 5.679], [7.304, 3.575, 8.772], [9.928, 2.061, 6.059], [5.952, 7.27, 12.214], [0.113, 8.585, 17.899], [4.35, 5.27, 9.088], [6.373, 3.944, 7.478], [3.29, 9.378, 9.612], [0.784, 9.171, 7.846], [3.167, 4.187, 8.968], [2.189, 4.768, 13.659], [1.686, 4.18, 12.25], [6.188, 0.344, 5.949], [8.029, 0.079, 7.794], [1.421, 7.861, 8.532], [1.497, 2.602, 11.879], [2.064, 2.247, 7.72], [4.922, 0.519, 8.302], [6.776, 3.418, 12.925], [10.311, 8.581, 6.71], [8.949, 4.845, 6.46], [3.718, 6.763, 9.167], [2.491, 6.364, 13.485], [0.182, 7.562, 13.176], [8.624, 4.48, 9.349], [4.115, 0.277, 9.695], [1.906, 10.106, 7.163], [2.13, 1.106, 6.587], [9.162, 2.276, 11.327], [5.07, 1.144, 6.802], [5.334, 5.141, 7.819], [5.452, 0.515, 12.561], [8.075, 7.873, 13.404], [5.707, 2.157, 12.704], [8.68, 5.97, 10.037], [7.746, 10.481, 6.189], [3.649, 1.097, 6.003], [9.071, 6.394, 5.955], [4.734, 5.054, 10.68], [6.838, 4.737, 11.919], [9.815, 1.931, 7.688], [0.899, 1.515, 5.588], [4.726, 0.168, 13.971], [9.45, 4.824, 8.018], [9.256, 0.728, 8.627], [8.181, 7.773, 8.115], [7.981, 8.925, 5.749], [6.706, 4.065, 14.384], [8.114, 2.526, 12.546], [8.751, 1.072, 5.472], [1.79, 7.729, 12.783], [6.369, 6.653, 9.803], [1.217, 2.762, 10.264], [3.568, 3.399, 17.757], [7.12, 9.045, 23.099], [5.449, 7.371, 18.04], [8.87, 6.461, 22.0], [5.367, 1.21, 21.998], [3.586, 4.728, 19.407], [5.368, 6.459, 22.002], [3.619, 6.056, 17.884], [7.11, 4.727, 19.359], [7.207, 8.556, 17.785], [8.854, 2.187, 17.992], [1.853, 6.164, 19.842], [1.867, 10.34, 23.469], [8.898, 6.193, 19.849], [0.123, 5.053, 21.521], [1.813, 0.95, 19.833], [0.119, 9.048, 23.1], [1.868, 6.46, 22.005], [0.115, 10.302, 21.516], [1.837, 1.548, 15.876], [1.94, 8.926, 19.612], [3.616, 10.297, 21.514], [0.119, 3.796, 23.102], [7.12, 2.323, 21.71], [1.866, 2.646, 23.526], [8.855, 8.887, 19.7], [8.879, 7.454, 18.272], [7.004, 0.783, 17.769], [7.276, 6.034, 17.768], [8.87, 7.897, 23.527], [0.156, 0.752, 17.831], [5.368, 10.338, 23.471], [7.121, 10.022, 19.362], [0.12, 7.578, 21.71], [0.126, 6.055, 17.832], [7.047, 3.324, 17.834], [8.866, 10.339, 23.475], [3.697, 10.003, 19.404], [8.87, 1.21, 22.0], [3.619, 9.046, 23.098], [0.116, 10.042, 19.433], [1.868, 7.9, 23.528], [5.395, 0.907, 19.851], [1.852, 7.64, 16.127], [7.12, 10.296, 21.514], [3.618, 7.572, 21.713], [5.382, 6.89, 15.961], [5.415, 8.875, 19.556], [0.147, 3.313, 17.756], [5.31, 2.131, 18.124], [0.118, 2.33, 21.707], [1.867, 2.107, 18.064], [0.868, 4.535, 14.643], [7.12, 7.572, 21.711], [8.866, 5.088, 23.472], [2.007, 7.464, 18.216], [8.854, 0.923, 19.761], [3.717, 8.613, 17.731], [5.369, 2.646, 23.524], [3.615, 5.045, 21.518], [0.134, 4.683, 19.386], [5.32, 3.636, 19.601], [7.116, 5.046, 21.516], [3.618, 2.323, 21.711], [5.366, 5.087, 23.474], [3.617, 3.794, 23.102], [8.87, 2.647, 23.528], [1.866, 1.212, 21.996], [1.86, 3.608, 19.6], [5.369, 7.897, 23.525], [7.119, 3.794, 23.1], [1.868, 5.089, 23.481], [8.876, 3.664, 19.553], [5.14, 2.177, 16.019], [9.309, 7.171, 15.442], [10.481, 2.031, 12.269], [6.969, 1.007, 15.462], [0.554, 6.118, 15.808], [3.601, 0.843, 17.95], [5.439, 6.178, 19.765], [0.858, 9.886, 16.052], [7.272, 6.169, 15.105], [6.761, 9.969, 12.651], [4.751, 4.527, 16.048], [10.493, 2.357, 14.749], [3.811, 8.306, 15.124], [8.804, 2.014, 16.001], [3.434, 4.031, 14.351], [3.518, 1.835, 14.65]]}, "structure_after_r2SCAN": {"cell_angstrom": [10.5, 10.5, 29.0], "elements": "Si O Si Si Si O O O O Si O O Si O O O O O Si O O Si O O Si Si O Si O Si O O O O Si O O Si O Si O O O Si Si O Si Si Si O Si O O O Si O O O O O O O O Si O O O O O Si O O O Hf Hf Hf Hf Hf Hf O Hf O Hf O O O O O Hf Hf O O O O Hf O O O Hf O O O O O Hf O O O O Hf Hf Hf Hf O O O O O O O O Hf O Hf O O O Hf O O O O Hf O O O O Hf O Hf O O Hf O O O O O Ca In O O Ca Ca O Ca Ca Ca O O In", "tags": "11110110001110111110001100100110001001000111100100111100011001000011011112122121111121212221122221111212121121221211221111211221112211222222122211111111111111111", "positions_angstrom": [[9.608, 8.06, 14.066], [9.769, 9.569, 14.472], [7.229, 8.356, 12.182], [2.651, 7.893, 9.627], [8.864, 7.868, 6.63], [2.477, 1.594, 12.695], [2.038, 7.642, 11.102], [5.533, 2.681, 6.968], [7.373, 4.471, 6.328], [2.384, 2.802, 9.183], [2.375, 8.874, 13.546], [9.328, 3.626, 10.496], [6.009, 5.862, 11.193], [10.433, 10.126, 8.859], [5.113, 0.052, 10.943], [8.858, 1.151, 10.152], [7.976, 8.396, 10.738], [3.405, 1.706, 9.895], [7.878, 7.248, 9.594], [9.747, 3.645, 5.679], [7.304, 3.575, 8.772], [9.928, 2.061, 6.059], [6.017, 7.203, 12.179], [0.429, 8.336, 17.546], [4.35, 5.27, 9.088], [6.373, 3.944, 7.478], [3.265, 9.408, 9.591], [0.784, 9.171, 7.846], [3.167, 4.187, 8.968], [2.419, 4.655, 13.359], [1.976, 4.049, 11.932], [6.188, 0.344, 5.949], [8.029, 0.079, 7.794], [1.421, 7.861, 8.532], [1.549, 2.476, 11.772], [2.064, 2.247, 7.72], [4.922, 0.519, 8.302], [6.783, 3.31, 12.824], [10.311, 8.581, 6.71], [8.949, 4.845, 6.46], [3.718, 6.763, 9.167], [2.672, 6.263, 13.221], [0.267, 7.354, 13.135], [8.634, 4.461, 9.352], [4.128, 0.282, 9.684], [1.906, 10.106, 7.163], [2.13, 1.106, 6.587], [9.201, 2.252, 11.304], [5.07, 1.144, 6.802], [5.334, 5.141, 7.819], [5.554, 0.379, 12.45], [8.169, 7.72, 13.34], [5.713, 2.032, 12.619], [8.712, 5.948, 10.042], [7.746, 10.481, 6.189], [3.649, 1.097, 6.003], [9.071, 6.394, 5.955], [4.722, 5.058, 10.675], [6.861, 4.61, 11.778], [9.815, 1.931, 7.688], [0.899, 1.515, 5.588], [4.749, -0.089, 13.754], [9.45, 4.824, 8.018], [9.256, 0.728, 8.627], [8.181, 7.773, 8.115], [7.981, 8.925, 5.749], [6.739, 4.015, 14.237], [8.104, 2.416, 12.47], [8.751, 1.072, 5.472], [1.856, 7.639, 12.721], [6.399, 6.601, 9.77], [1.158, 2.556, 10.165], [3.858, 3.139, 17.401], [7.427, 8.756, 22.732], [5.731, 7.137, 17.733], [9.177, 6.172, 21.633], [5.674, 0.92, 21.63], [3.878, 4.452, 19.061], [5.674, 6.17, 21.634], [3.933, 5.8, 17.554], [7.407, 4.47, 19.009], [7.493, 8.312, 17.424], [9.136, 1.929, 17.675], [2.152, 5.883, 19.483], [2.173, 10.051, 23.101], [9.188, 5.919, 19.464], [0.43, 4.763, 21.154], [2.123, 0.665, 19.472], [0.426, 8.759, 22.733], [2.174, 6.17, 21.637], [0.422, 10.013, 21.149], [2.129, 1.33, 15.635], [2.24, 8.657, 19.275], [3.923, 10.008, 21.146], [0.426, 3.506, 22.735], [7.426, 2.033, 21.343], [2.173, 2.357, 23.158], [9.157, 8.616, 19.328], [9.178, 7.211, 17.895], [7.322, 0.526, 17.427], [7.537, 5.782, 17.402], [9.176, 7.608, 23.16], [0.442, 0.505, 17.479], [5.674, 10.049, 23.103], [7.422, 9.753, 19.013], [0.426, 7.289, 21.342], [0.429, 5.804, 17.497], [7.349, 3.076, 17.509], [9.173, 10.049, 23.107], [3.99, 9.754, 19.048], [9.176, 0.921, 21.632], [3.926, 8.756, 22.731], [0.415, 9.773, 19.068], [2.175, 7.61, 23.161], [5.702, 0.637, 19.482], [2.157, 7.367, 15.822], [7.427, 10.006, 21.147], [3.924, 7.282, 21.345], [5.609, 6.744, 15.661], [5.71, 8.612, 19.218], [0.441, 3.074, 17.346], [5.622, 1.875, 17.762], [0.425, 2.041, 21.34], [2.164, 1.845, 17.743], [1.061, 4.4, 14.276], [7.426, 7.283, 21.344], [9.172, 4.799, 23.104], [2.304, 7.203, 17.893], [9.15, 0.646, 19.41], [4.004, 8.376, 17.389], [5.675, 2.357, 23.157], [3.921, 4.756, 21.151], [0.426, 4.418, 19.027], [5.609, 3.37, 19.242], [7.423, 4.757, 21.149], [3.924, 2.034, 21.343], [5.673, 4.798, 23.107], [3.924, 3.505, 22.734], [9.177, 2.357, 23.16], [2.172, 0.922, 21.629], [2.143, 3.335, 19.247], [5.676, 7.608, 23.157], [7.425, 3.505, 22.732], [2.175, 4.8, 23.114], [9.186, 3.391, 19.203], [5.485, 1.916, 15.666], [9.486, 7.039, 15.381], [10.514, 2.055, 12.253], [7.365, 0.602, 15.161], [0.775, 5.952, 15.483], [3.905, 0.59, 17.59], [5.745, 5.906, 19.421], [1.183, 9.657, 15.662], [7.503, 5.956, 15.033], [6.905, 9.891, 12.615], [4.97, 4.371, 15.784], [10.817, 2.26, 14.693], [4.083, 8.185, 14.895], [9.027, 1.81, 15.69], [3.648, 3.917, 14.073], [3.771, 1.704, 14.443]]}, "run_times": ["melt and quench of 2 cells with the learned potential PET-MAD, 64 runs (161 atoms): 2,178 to 7,550 s each on 4 vCPUs (AMD EPYC, Intel Xeon).", "r²SCAN relaxation, 127 runs (161 atoms): 115 to 838 s each on 16 vCPUs (AMD EPYC, Intel Xeon).", "HSE06 single point, 4 runs (161 atoms): 594 to 730 s each on 16 vCPUs (AMD EPYC)."]}